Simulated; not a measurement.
{"formula": "K4BeP2", "space_group": "R-3m", "property": "point defect", "of": {"defect": "K vacancy", "site": ["K", "6c", 0, 0, 0.2085]}, "method": {"name": "HSE06 supercell at one k-point, with the atoms held where r²SCAN+rVV10 left them after a search in PBEsol, and corrected for its size", "program": "VASP 6.6.1, with our DFT code for the band gap and the permittivities, and pydefect 0.10.1 for the correction", "known_error": "This sort of defect wasn't checked systematically, but donors' levels deeper than 0.1 eV were 0.3 eV from measured ones on average, and anion vacancies' 0.5 eV; it binds localised holes less deeply than our study in r²SCAN, by up to 2 eV in the widest gaps."}, "notes": ["The remaining notes are on the crystal's structure and ground state.", "The gap in r²SCAN+rVV10 is typically 20 to 30% too narrow, by our tests."], "caution": "Some of these results are doubtful; see the notes after them.", "values": {"host_band_gap_eV": 1.89, "stable_charges": [0, -1], "further_charges_may_be_stable": true, "transition_levels": [{"charges": "0/-1", "above_valence_band_eV": null, "below_conduction_band_eV": null}]}, "structure": {"cell": {"a": 5.529, "c": 25.056}, "sites": [["K", "6c", 0, 0, 0.2085], ["K", "6c", 0, 0, 0.3761], ["Be", "3a", 0, 0, 0], ["P", "6c", 0, 0, 0.0791]], "relaxed_in": "r²SCAN+rVV10", "starting_structure": "a measured one from the Crystallography Open Database"}, "ground_state": {"method": "r²SCAN+rVV10", "program": "our DFT code", "energy_above_hull_meV_per_atom": 0, "magnetic_order": "none"}, "notes_on_the_results": {"notes": ["Charges from +1 to −1 were calculated, in a supercell of 56 atoms whose images lie 11.1 Å apart. There, at one mean-value k-point, away from Γ, VASP relaxed six defect structures with PBEsol, and then, with r²SCAN+rVV10, the best at each charge that the defect held. A relaxation stops, often at its first step in the second functional, once it is predicted to gain under 4 meV more in the first or 8 meV in the second, and that gain is counted. One that runs out of steps may have up to 50 meV left. The size correction (after Kumagai and Oba) uses a static permittivity of 6.4 to 10.0 by axis. Of two sites it is on the one that is lowest at a charge of −1, by 0.09 eV in PBEsol. Its other charges were started only there, and on another site its levels may differ.", "VASP then ran HSE06 on two of the defect's structures and on the perfect cell, with the atoms held. Those are the states that were stable in r²SCAN or might become so, and the hybrid hasn't tested any other charge. The valence-band top is the perfect cell's highest level, moved by r²SCAN's step from its k-point to the true top, and the gap of 1.9 eV is HSE06's by our DFT code.", "As the Fermi level rises through the gap, the defect's charge goes from 0 to −1. (0/−1) isn't settled: at a charge of 0, the study in r²SCAN, with self-interaction taken out, traps its hole, and the hybrid binds it less than that study does, and by under 0.6 eV if at all, on a structure from that study. It isn't known whether the defect can turn positive.", "Counting from the valence-band top, the study from r²SCAN+rVV10's energies, in the same gap, has (0/−1) at 0.77 eV. That study's energy at a charge of 0 isn't plain r²SCAN's, whose self-interaction tends to spread a carrier. The trapped hole's energy is taken from its orbital, as calculated in the same structure without that carrier.", "At a charge of −1, its 4 nearest P (at first 3.24 to 3.39 Å away) move about 0.15 Å outwards, and its 6 nearest K (at first 3.81 Å away) move about 0.3 Å inwards.", "With self-interaction taken out, the study in r²SCAN traps a hole 0.77 eV from the valence-band top, at a charge of 0. Methods can differ by half an eV or more on such a carrier, even on one structure.", "These further numbers aren't settled. A state at a charge of 0 isn't counted, since a carrier is bound less than in r²SCAN with its self-interaction taken out. If it is counted, then by HSE06's own states, at 0 and −1, (0/−1) lies 0.36 eV above the valence-band top.", "No starting structure put a second hole into the first one's distortion, so a state with two may lie lower than any here, which would deepen its level or add one."]}, "run_times": {"this_property": ["Our DFT code, r²SCAN single point, 2 runs (7 atoms): 3 s (49 k-points) and 6 s (196 k-points) on 4 vCPUs (AMD EPYC).", "Our DFT code, r²SCAN single point with band energies, 2 runs (7 atoms, 49 k-points): 3 s (bands at 9 k-points) and 7 s (bands at 36 k-points) on 4 vCPUs (AMD EPYC).", "Our DFT code, HSE06 single point with band energies (7 atoms, 49 k-points, bands at 1 k-point): 20 s on 16 vCPUs (Intel Xeon).", "Our DFT code, r²SCAN single point with band energies (7 atoms, 108 k-points, bands at 4 k-points): 5 s on 4 vCPUs (Intel Xeon).", "Our DFT code, r²SCAN DFPT Γ-point phonons, permittivity and Born charges with their ground state (7 atoms, 108 k-points, further k-points of its own for the field's response): 24 s on 16 vCPUs (Intel Xeon).", "pydefect, finite-size charge corrections, 14 runs: 2 to 3 s each on 4 vCPUs, summing to 30 s.", "Its runs, timed or not, include those on the perfect crystal, and the semilocal search for the defect's structures."]}}